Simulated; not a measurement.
{"formula": "BiCrO3", "space_group": "P2_1/c", "property": "electric field gradients and quadrupole couplings", "method": {"name": "r²SCAN+U (U = 1 eV on Cr)", "program": "dft", "known_error": "In our tests on 74 crystals, none a known magnet or with a U, 83 quadrupole couplings lay typically 10% from the measured ones, but small ones can be far off, and in four salts with nearly degenerate d orbitals Fe's Mössbauer splittings were mostly 1.6 to 3 times too large."}, "notes": ["The gradients are for atoms at rest. Vzz is the tensor's principal value of largest size. A coupling is the size of eQVzz/h, for the isotope's tabulated quadrupole moment Q (Stone, IAEA, INDC(NDS)-0833, 2021, and for Bi arXiv:2503.19488). A site's number counts its element's sites in the structure's order. The gradients are calculated with harder PAW data than usual, which can change the gradients at elements other than Bi by about a tenth.", "Spin–orbit coupling is left out, which can move the gradients at and beside Bi. In our tests it moved some heavy elements' by next to nothing, and Bi's in Bi₂Se₃ by over half.", "The gradients are those of the magnetic state, whose order, uneven filling of the orbitals or slight distortion can give a site a gradient or an asymmetry that the structure's symmetry forbids. Where it makes a site's atoms differ, the largest is given. An NQR line leaves out the hyperfine field of that order, which would split it.", "The remaining notes are on the crystal's structure and ground state.", "In our tests on oxides, the gap in r²SCAN with a U missed measured ones by 0.5 eV on average, and was about as often too wide as too narrow.", "With spin–orbit coupling a gap in r²SCAN+U is usually too narrow, so it needn't be nearer the real one than the gap without.", "r²SCAN+U can choose the wrong magnetic order, or give one to a crystal that really has none."], "caution": "Some of these results are doubtful; see the notes after them.", "values": {"sites": {"Bi": {"Vzz_1e21_V_per_m2": -62.9, "asymmetry": 0.3, "Vzz_axis": "at 18° to its shortest bond (to O)", "isotope": "209Bi", "quadrupole_coupling_size_MHz": 642, "highest_NQR_line_MHz": 106}, "Cr": {"Vzz_1e21_V_per_m2": -1.29, "asymmetry": 0.43, "isotope": "53Cr", "quadrupole_coupling_size_MHz": 4.69, "highest_NQR_line_MHz": 2.42}, "O1": {"Vzz_1e21_V_per_m2": 6.32, "asymmetry": 0.91, "isotope": "17O", "quadrupole_coupling_size_MHz": 3.91, "highest_NQR_line_MHz": 1.05}, "O2": {"Vzz_1e21_V_per_m2": -4.51, "asymmetry": 0.17, "isotope": "17O", "quadrupole_coupling_size_MHz": 2.79, "highest_NQR_line_MHz": 0.832}, "O3": {"Vzz_1e21_V_per_m2": -3.22, "asymmetry": 0.77, "isotope": "17O", "quadrupole_coupling_size_MHz": 1.99, "highest_NQR_line_MHz": 0.548}}}, "structure": {"cell": {"a": 7.147, "b": 5.035, "c": 7.182, "beta": 104.08}, "sites": [["Bi", "4e", 0.1535, 0.2646, 0.1553], ["Cr", "4e", 0.4251, 0.7531, 0.0571], ["O", "4e", 0.1691, 0.6188, 0.5473], ["O", "4e", 0.3114, 0.0936, 0.4403], ["O", "4e", 0.4388, 0.5667, 0.3117]], "relaxed_in": "r²SCAN+U (U = 1 eV on Cr)", "starting_structure": "a calculated one from the Alexandria database"}, "ground_state": {"method": "r²SCAN+U", "program": "dft", "energy_above_hull_meV_per_atom": 42, "magnetic_order": "antiferromagnetic"}, "notes_on_the_results": {"notes": ["By Löwdin's projections, Bi's p orbital along the axis of Vzz holds 0.68 electrons, and the two across it 0.54 each on average. These counts move charge from anions to cations, so they compare only between sites with like neighbours, and to about 0.03 electron. In our tests an imbalance of under 0.2 electron followed the gradient poorly.", "Where the asymmetry is near 1, Vzz's sign and axis say little.", "The remaining notes are on the crystal's structure and ground state.", "Another structure of this formula, one from the Materials Project in space group Pnma, lies 22 meV per atom below the crystal.", "Another structure of this formula, a measured one (COD 4004038) in space group C2/c, lies 22 meV per atom below the crystal."]}, "run_times": {"this_property": ["r²SCAN+U single point with electric field gradients (20 atoms, 168 k-points, spin-polarised, 800 eV cutoff): 2.6 min on 16 vCPUs (Intel Xeon).", "r²SCAN+U single point (20 atoms, 168 k-points, spin-polarised): 88 s on 16 vCPUs (Intel Xeon).", "Together these used 65 vCPU-minutes."]}}